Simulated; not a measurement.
{"formula": "BaMnF5", "space_group": "C2/c", "property": "magnetic ground state among collinear orders", "method": {"name": "r²SCAN+U (U = 1.7 eV on Mn)", "program": "dft", "known_error": "On oxides and halides with a U in our tests, it told rightly whether a magnet has a net moment or is an antiferromagnet in 158 of 184, missed measured ordered moments by 0.3 μB on average, and gave an order to 10 of 11 that really have none. Its competing phases and elements may have used any of our builds. Put on one zero, their energies agreed within 0.13 meV per atom in nine of ten, but about one magnetic run in fifty ended in another state."}, "notes": ["The moments are spins alone, and a site's is that within a sphere whose radius is about 0.4 of its atom's shortest bond.", "In our tests on five chlorides and bromides, the gap in r²SCAN with a U was up to 1.5 eV too narrow. We have tested no fluoride, whose gap may be several eV too narrow."], "caution": "Some of these results are doubtful; see the notes after them.", "values": {"magnetic_order": "antiferromagnetic", "kind_of_order_is_decided_in_this_method": true, "net_moment_μB_per_formula_unit": 0.0, "site_moments_μB": {"Mn": [3.24, -3.24]}, "list_of_orders": [{"order": "spins opposed in all of the Mn–Mn pairs at 4.41 Å and half at 5.32 Å", "energy_meV_per_magnetic_atom": -30}, {"order": "the ground state's order (spins opposed in all of the Mn–Mn pairs at 4.41 Å and none at 5.32 Å)", "energy_meV_per_magnetic_atom": -30}, {"order": "spins opposed in all of the Mn–Mn pairs at 4.41 Å and all at 5.32 Å", "energy_meV_per_magnetic_atom": -30}, {"order": "parallel spins", "energy_meV_per_magnetic_atom": 0}]}, "structure": {"cell": {"a": 9.001, "b": 5.672, "c": 8.821, "beta": 116.74}, "sites": [["Ba", "4e", 0, 0.5036, 0.25], ["Mn", "4a", 0, 0, 0], ["F", "4e", 0, 0.0144, 0.25], ["F", "8f", 0.1237, 0.2771, 1.0528], ["F", "8f", 0.1842, 0.1865, 0.6031]], "relaxed_in": "r²SCAN+U (U = 1.7 eV on Mn)", "starting_structure": "a guess, made by putting other elements into another crystal's structure, and relaxing or resizing it with learned potentials"}, "ground_state": {"method": "r²SCAN+U", "program": "dft", "energy_above_hull_meV_per_atom": 31}, "notes_on_the_results": {"notes": ["By their coarse meshes of k-points, the list's energies can be several meV off.", "The crystal's relaxation moved far from the starting structure.", "The crystal lies 31 meV per atom above another structure of this formula, a measured one (COD 1535657) in space group P2_12_12_1.", "Spins are opposed in all of the Mn–Mn pairs at 4.41 Å and in none at 5.32 Å. The spins form alternating (001) layers, 3.9 Å apart. The pairs that F bridges at over 140° are Mn–F–Mn at 4.41 Å (176°), all opposed.", "This is the lowest state found from 19 collinear starts. The list's distances and energies, per Mn, are from rougher runs with fewer k-points, on one structure close to the final one. With the two compared states relaxed and with the full k-points, this state lies 30 meV per Mn below parallel spins. The list leaves out further states, from +0.1 up.", "The electrons with a U may settle in several states, and this is the lowest that a search found in this cell."]}}